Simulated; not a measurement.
{"formula": "Sr3CaO4", "space_group": "Cmmm", "property": "point defect", "of": {"defect": "La on Ca's site"}, "method": {"name": "r²SCAN supercell at one k-point, searched from several starting structures in PBEsol, relaxed in VASP, given its energies by single points in our DFT code, corrected for its size, and set against HSE06's band edges", "program": "VASP 6.6.1 for the supercells' structures, with our DFT code for their energies, our DFT code for the band edges and the permittivity, and pydefect 0.10.1 for the correction", "known_error": "Twenty donors' levels were 0.15 eV from measured ones on average, but the seven deeper than 0.1 eV were 0.4 off and the worst 1.4; formation energies were 0.5 eV off for Schottky and Frenkel pairs, nearly all in halides, and a like calculation of neutral oxygen vacancies was 0.8 eV off. All those tests but the oxygen vacancies' had VASP's energies for the supercells, and not our DFT code's. The cells weren't relaxed again in our DFT code, which would usually change the energies only slightly."}, "notes": ["Charges from +1 to −1 were calculated, in a supercell of 48 atoms whose images lie 9.5 Å apart. There, at one mean-value k-point, away from Γ, VASP relaxed ten defect structures with PBEsol, and then, with r²SCAN, the best at each charge that the defect held. A relaxation stops, often at its first step in the second functional, once it is predicted to gain under 4 meV more in the first or 8 meV in the second, and that gain is counted. One that runs out of steps may have up to 50 meV left. The size correction (after Kumagai and Oba) uses a static permittivity of 17.9 to 18.6 by axis.", "The remaining notes are on the crystal's structure and ground state.", "The gap in r²SCAN is typically 20 to 30% too narrow, by our tests."], "caution": "Some of these results are doubtful; see the notes after them.", "structure": {"cell": {"a": 7.181, "b": 10.146, "c": 3.587}, "sites": [["Sr", "2a", 0, 0, 0], ["Sr", "4f", 0.25, 0.25, 0.5], ["Ca", "2b", 0.5, 0, 0], ["O", "4h", 0.2589, 0, 0.5], ["O", "4i", 0, 0.2551, 0]], "relaxed_in": "r²SCAN", "starting_structure": "a calculated one from the Alexandria database"}, "values": {"host_band_gap_eV": 4.81, "stable_charges": [1, 0], "further_charges_may_be_stable": true, "transition_levels": [{"charges": "+1/0", "above_valence_band_eV": 4.79, "below_conduction_band_eV": 0.02, "kind": "shallow donor"}], "formation_energy_with_fermi_level_at_valence_band_top_eV": {"+1": -4.13, "0": 0.66}, "formation_energy_with_fermi_level_in_mid_gap_eV": -1.72, "growth_for_these_energies": {"favours_the_defect": "most", "chemical_potentials_from_elements_at_0_K_eV": {"La": -0.28, "Ca": -0.49}, "in_equilibrium_with": ["the phases into which the crystal would decompose, in its place", "elemental Sr", "solid CaO from the Materials Project", "solid SrO from the Materials Project", "solid La₂O₃ from the Materials Project"]}}, "ground_state": {"method": "r²SCAN", "program": "our DFT code", "energy_above_hull_meV_per_atom": 27, "magnetic_order": "none"}, "notes_on_the_results": {"notes": ["Aligned by the mean electrostatic potential, HSE06's valence-band top lies 0.75 eV below r²SCAN's, and its conduction-band bottom 0.32 eV above r²SCAN's, whose gap is 3.74 eV with the supercell's settings. Unless it is said below, a deep level stays put while those edges move, so its depth changes by that edge's shift.", "The formation energies and levels are from single points in our DFT code with r²SCAN, at the same k-point, on the structures that VASP relaxed: the perfect cell's and the defect's at a charge of +1. The elements' energies are our DFT code's too, as the chemical potentials are. The structures, the spins, the orbitals that decide which states count and the band masses are VASP's. So are r²SCAN's own gap and band edges above.", "The level (+1/0) is shallow: no deeper state of its electron was found by a search that began in PBEsol, and a hydrogen-like model with a calculated band mass of 0.54 free-electron masses binds it by roughly 0.022 eV.", "At a charge of +1, it has 6 O at 2.47 Å, where Ca had 6 O at 2.49 Å.", "These energies put the crystal 27 meV per atom above its competing phases of other formulas, which is within the functional's error, so it is taken as level with them, which narrows the chemical potentials' range or fixes them.", "Where La has a partly filled d or f shell, its levels are less sure, since r²SCAN misplaces such a shell. At a charge of −1 the extra electrons spread widely from each of the search's usual starting structures that settled in PBEsol, whose conduction band lies too low. So four distorted starting structures were relaxed again at a k-point where that band lies 0.64 eV higher. None gave a settled structure with those electrons localised in the gap. A DX centre isn't ruled out.", "O₂ is taken as no richer than at 1000 K and 1 bar, and all else is at 0 K. With the Fermi level less than 4.13 eV above the valence-band top its energy is below zero, so it would form until it had pushed the Fermi level back.", "Only the nearest neighbours are listed, so longer bonds may be left out. HSE06 often makes so wide a gap too narrow, by a few tenths of an eV or, in the widest, by over 2 eV, so levels may lie further from one edge or both than is given, and one just inside the true gap may be missed. The edges' error also passes into the formation energies of charged states, and of those with a shallow or localised carrier."]}, "run_times": {"this_property": ["Our DFT code, r²SCAN single point (8 atoms, 80 k-points): 5 s on 4 vCPUs (AMD EPYC).", "Our DFT code, HSE06 single point with band energies, 2 runs (8 atoms, 54 k-points, bands at 1 k-point): 17 to 18 s each on 16 vCPUs (AMD EPYC).", "Our DFT code, r²SCAN single point with band energies (8 atoms, 128 k-points, bands at 4 k-points): 6 s on 4 vCPUs (AMD EPYC).", "Our DFT code, r²SCAN DFPT Γ-point phonons, permittivity and Born charges with their ground state (8 atoms, 80 k-points, further k-points of its own for the field's response): 9 s on 16 vCPUs (AMD EPYC).", "pydefect, finite-size charge corrections, 9 runs: 2 s each on 4 vCPUs (Intel Xeon), summing to 18 s.", "Our DFT code, r²SCAN single point, 2 runs (48 atoms, 1 k-point): 12 s and 29 s (charged cell) on 4 vCPUs (Intel Xeon).", "Its runs, timed or not, include those on the perfect crystal, and any on an element, but not those behind its hull of competing phases."]}}